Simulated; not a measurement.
{"film": "Co", "face": "Co(0001)", "precursor": "CoCp2", "co_reactants": ["NH3"], "abbreviations": {"CpH": "cyclopentadiene, C5H6", "Cp": "cyclopentadienyl, C5H5"}, "about": "A calculated cycle of thermal atomic layer deposition (ALD), in growth on one face of the film itself, so it says nothing of nucleation on another material. Its values are calculated, and use a measurement only where they say so. The precursor and the process may never have been tried, and volatility wasn't calculated. * marks an adsorbed species, (g) a gas and (s) a solid. Formulas show which atoms are joined, and no multiple bonds.", "caveat": "In rev-vdW-DF2's tests of this slab with Cl, CO and an adatom, a finer k-mesh than the energies' moved an energy of adsorption by up to 0.02 eV (1.2%), a wider cell (where the site was the same) by 0.01 eV (0.7%), and more held layers by 0.02 eV (0.9%), where the percentages are of those energies' mean size. r²SCAN+rVV10 makes the clean slab a stronger magnet than rev-vdW-DF2 does (1.80 μB an atom against 1.67), and can stand apart on it: counted from CH₄ and H₂, it puts a C atom 0.67 eV higher, against at most 0.13 on the pure metals without spin.", "series": ["Thermal ALD on Co(0001) with NH3, in which the metal's precursor changes", "Thermal ALD on Co(0001) from CoCp2, in which the co-reactant changes", "Thermal ALD from CoCp2 and NH3, in which the film or its face changes"], "conditions": "CoCp2 at 10 Pa for 2 s, then NH3 at 100 Pa for 10 s, each followed by 5 s in vacuum.", "method": {"slab": "The slab was cut from the crystal at rev-vdW-DF2's lattice (a = 2.478, c = 4.003 Å), and is 6.0 Å thick, with its lowest 50% of atoms held. It's a magnet in rev-vdW-DF2, with up to 1.7 μB on an atom, and the learned potentials that proposed its structures take no spin.", "dft": "Plane-wave PAW DFT in our DFT code. Each adsorbed fragment and each step was calculated alone on a slab about 11 to 14 Å wide. Learned potentials proposed poses and paths, and rev-vdW-DF2 gave the structures and the adsorbates' harmonic vibrations. r²SCAN+rVV10, optB88-vdW and RPBE are single points on those. optB88-vdW is close kin to rev-vdW-DF2, so their agreement shows little. RPBE has no dispersion, and can leave a molecule unbound on those structures, which acts as a false barrier to its landing, so its kinetics means little for bulky precursors.", "network": "The steps were listed by rule: the loss of each ligand, the scissions of small fragments, chosen transfers of H and of ligands, and the ways to volatile products. A step outside that list may be faster. A metal complex or silane that any of our cycles doses is taken only in the pose in which it lands, even where a step makes it on the face. Some have a form that is lower by 0.2 to about 2 eV, so such a step can be far too slow. A larger ligand breaks down only by the one or two routes that a rough search with the learned potential PET-MAD found easiest, and takes H in one order. That choice matters: for one Ru precursor, adding other cycles' carbon fragments cut the growth 7 to 600 times, and the precursor's own deposition thousands of times.", "rates": "Harmonic transition-state theory, on the adsorbates' own modes less a saddle's lowest, with those under 50 cm⁻¹ raised to that, and ideal gases with their full entropy. There's no tunnelling, and equivalent paths count once. Diffusion and a molecule's landing in its adsorbed state are assumed to have no barrier. An atom joins or leaves a solid, with no barrier, as a bare adatom. On a flat face a lone one usually lies well above the solid, so the last ligand may leave more easily at a real step or island. A metal atom can also do so with one of the face's O, as at a kink, and in a further run with one halogen. Either can give etching, which may or may not be real. Where DFT's layers of a compound film's own elements, or of Al or Zn, gather into islands, atoms also pass straight between those and the solids, which can speed etching as well as growth, though a step's values are a lone adatom's. Other atoms first have to leave theirs.", "simulation": "Our own mean-field rate equations, with 15 sites a nm² and nothing fitted to measurements, ran from the clean face for up to 100 cycles. Residues can go on building up for thousands, so even a growth that isn't marked as still changing may later fall, or stop. By-products never return, one with a metal, Si or B but no C or H leaves no faster than its vapour pressure in that functional allows (where it isn't also a reactant, and the calculated solids and 100 Pa of O2 can make it up; RPBE's is often many powers of ten above the others', and can give false etching), and the face keeps its structure. In a cycle, residues stay on top and block the face, and a solid that their chemical potentials favour is only noted. The precursor was also run by itself, on the steps that all its cycles on this face share, and once more with its metal's carbides, nitrides, oxides and phosphides free to grow and one atomic layer of the film within reach. Any carbon of its own can also become graphite, with no barrier, in a third such run, and in no other. In those three its own O, and its N except on a nitride, are crowded as its other fragments are. No other solid has a surface of its own, so the model can miss the growth of an oxide that ends a real window. The cycles ended sooner only where they repeated exactly, or were very slow to integrate. Any others are marked as still changing if their deposit varied by over 5% plus 0.005 atoms a nm² in the last 30, unless they swing. A swing's mean can depend on the time steps. Bare foreign adatoms that are under 1e-20 a site name no solid, unless the face also holds islands of them, or bare carbon chains.", "crowding": "A fragment's binding weakens as in DFT's layers of it, or of one with the same two or more atoms other than H, and steeply beyond the densest, which a small cell can make too sharp for a large ligand. Any other, and NH3, is raised by the layer's spreading pressure times its van der Waals footprint, and if it's volatile by at most its binding. Any attraction in DFT's layers is left out, unless single atoms gather into islands. A gas with a calculated vapour pressure counts as volatile above 1e-4 Pa, a sharp switch that can itself start or stop the growth. Only this cycle's own layers lend their curves, so another cycle on this face may crowd the same fragment differently. A molecule that may lie on top of the layer takes almost no room, so one that evaporates slowly can pile up past a layer. A metal complex's saddle is raised as its reactants are, and any other by the mean of its two sides. There are no hydrogen bonds between unlike species, so NH3 and H2O are hindered too much. In 5678 of our rev-vdW-DF2 calculations of a fragment or a saddle in a layer of another, made after this rule was chosen, the mean rise was 0.52 eV, and 0.80 eV by this rule, whose mean error was 0.50 eV (77% of the rises' mean size). 40% of those layers were of O, CO, Cl or F, and 75% on pure metals. A full layer can jam, since a step's products need their whole size in it, which can give a false lack of growth. Growth can be very sensitive to those sizes: making one residue 7% smaller cut one cycle's a hundredfold, and giving fragments that differ only in H their own sizes, in place of one, moved some onsets by over 200 K, in several functionals alike. The model also assumes that H crowds only H, that bare metal atoms crowd only each other, that a co-reactant's own O, N, halogen, Si, B, Al or Zn species crowd only each other (but for O beside a halide or oxide precursor), and that all the rest crowd each other. In DFT's layers those groups do crowd each other. The assumption stands in for a real layer's defects and for reactions on top of it, so the groups' amounts can add up to more than a real face holds. One further run has a single group. Where a layer was calculated in two cells, and its lone fragment binds more strongly in the wider one than in the narrower, that gain is left out, as is any smaller repulsion."}, "checks_against_measurements": ["This model missed our pass mark against published processes (70% of each outcome right, and temperatures within 50 K, better than guessing their median and 75% in order). So did an earlier version, whose cases guided its changes. It ran at its own doses, on flat faces, and is fitted to no case, but wasn't built blind to any. Growth counted, self-limited or not, at any temperature that the paper tried, unless one foreign solid stayed favoured. The figures are rev-vdW-DF2's. Its new cases are too few for a pass. Of 6 processes that grew the metal, it grew it in 3, but all of those are just old cases with one more dose. In 6 that grew an oxide or a nitride, it grew no metal, but nothing else either. For 7 precursors, its temperatures of decomposition were a mean 219 K from the published ones (42% of the absolute temperature; +162 K with its sign), or 120 K (23%; +40 K) if their carbon can become graphite, against 85 K for guessing their median. Many of the published ones are only upper bounds, and one is disputed. On the old cases, which are no test of the changes, it grew the metal in 19 of the 24 that did (RPBE in 4, and rev-vdW-DF2 in 2 if every adsorbate crowds every other), and wrongly in 3 of the 11 that didn't. It was off by 78 K (16%; +58 K) in 18 lowest reported temperatures of growth, against 47 K for guessing, and by 267 K (50%; +255 K) in 8 of decomposition, or 126 K (24%; +37 K) with graphite, against 86 K. Temperatures outside 50 to 650 °C count as those ends, and without graphite 9 of the 15 precursors didn't decompose below 650 °C. Most of the processes that grew the metal burn the ligands of Ru, Rh or Ir, and none confirms the model's growth from a chloride, or of a silicide or an aluminide.", "The model also missed our pass mark on published processes for Co, Cu, Ni, Pt, W and four nitrides, with no silicide or aluminide among them. They were listed beforehand, but the model was then changed after runs on closely related cycles, and a few weren't calculated. In rev-vdW-DF2 it grew the metal in 13 of 15 that did (7 if every adsorbate crowds every other, and 4 in RPBE), though two of those were only a Cu precursor's own decomposition. The count stayed at 13 until more of nitrogen's steps were added, which made it 14, but that came after these results had been seen, so the gain is no test. It grew the metal in just 2 of 12 more that had been set aside as poorer tests. It grew a conducting nitride in 2 of 10 that did, and only from 450 °C. Of 28 that gave an oxide, another nitride or nothing, it wrongly grew the conductor in 11 (4 with that crowding), and nothing in 14. With O₂ or O₃ as the only co-reactant, all 12 processes of Co, Cu, Ni and W really gave oxides, but it gave the metal in 7. It was off by a mean 122 K (23% of the absolute temperature; +89 K with its sign) in 11 lowest reported temperatures of growth, most of all on the nitrides, against 79 K for guessing their median. In 11 temperatures of decomposition, many only bounds and none on Cu or Ni, it was off by 264 K (51%; +264 K), or 135 K (26%; +84 K) with graphite, against 66 K. Those figures count as 650 °C the 2 that didn't grow below that, and the 7 that didn't decompose (1 with graphite).", "Against the tabulated enthalpies of 26 whole reactions of 12 precursors (halides, carbonyls and RuO₄), for each molecule of precursor, the mean absolute error was 1.57 eV (47% of the mean size) in rev-vdW-DF2, 1.59 (47%) in r²SCAN+rVV10, 1.94 (57%) in optB88-vdW and 1.76 (52%) in RPBE. Every one was too far uphill in every method, so the methods' spread doesn't show this error. VASP repeated three of them in all but RPBE, and was a further 0.05 to 0.36 eV uphill (2% to 13% of the error). In rev-vdW-DF2, 93 differences between them of over 0.3 eV (5.1 on average) were 15% off, and 95% had the right sign. So rev-vdW-DF2 missed our pass mark (0.5 eV and 15%). For 3 that burn two precursors' ligands, the mean absolute error was 5.53 eV (8.9% of the mean size) in rev-vdW-DF2, 4.46 (7.1%) in r²SCAN+rVV10, 5.67 (9.1%) in optB88-vdW and 4.88 (7.8%) in RPBE. So rev-vdW-DF2 missed our pass mark (the same).", "Against 15 barriers of small molecules on Ru, Rh, Ir and NiAl, derived from measurements (three are those of functionals that match molecular beams, one of them RPBE), the mean absolute error was 0.41 eV (46% of the mean size) in rev-vdW-DF2, 0.50 (55%) in r²SCAN+rVV10, 0.35 (39%) in optB88-vdW and 0.16 (18%) in RPBE. On average rev-vdW-DF2 put the 7 from the gas 0.56 eV (77%) too low, the 5 splittings on the surface 0.29 eV (31%) too low and the 3 recombinations 0.28 eV (22%) too high. In rev-vdW-DF2, 29 differences between them of over 0.2 eV (0.87 on average) were 58% off, and 86% had the right sign. So rev-vdW-DF2 missed our pass mark (0.2 eV and 25%, with differences under 50% off and 85% right in sign). RPBE met it. Trends between faces are barely tested. No measured case had a halogen, a precursor or a large ligand, or was on Mo or a silicide.", "Against 9 binding energies of H, O and small molecules on Ru, Rh and Ir, derived from measurements, the mean absolute error was 0.33 eV (29% of the mean size) in rev-vdW-DF2, 0.49 (43%) in r²SCAN+rVV10, 0.33 (29%) in optB88-vdW and 0.29 (25%) in RPBE. In rev-vdW-DF2, all of them were too strong. RPBE's error is mostly that of NH₃ and two alkanes, which it binds too weakly or not at all. In rev-vdW-DF2, 7 differences between them of over 0.2 eV (0.61 on average) were 25% off, and 100% had the right sign. So rev-vdW-DF2 missed our pass mark (0.2 eV and 25%, with differences under 50% off and 85% right in sign). Trends between faces are barely tested. No measured case had a halogen, a precursor or a large ligand, or was on Mo or a compound."], "this_network": {"fragments": 64, "steps": {"with a saddle": 85, "with an estimated top": 2}, "layers": 13}, "how_steps_are_given": "Each functional's list is the reaction energy and the barrier (electronic, in eV), and log10 of the rate constant per second at 200, 300 and 400 °C. All are for the bare face, and count from reactants that lie apart, so crowding changes them. A rate is the constant times each reactant's coverage, and a landing's is for one site at its dose's pressure. The bonds and the prefactor are rev-vdW-DF2's, and the prefactor goes with the electronic barrier at 300 °C. The lists of fastest steps rank only scissions, chosen transfers and desorption, and not additions or most other reverse steps, which may be faster.", "cycle": {"simulation": "rev-vdW-DF2's at 350 °C", "outcome": "self-limited growth, with solid C favoured", "its last cycle's balance for each Co atom, to two figures, without traces but with side reactions, which an endless supply of gas can make huge": "CoCp2(g) + 13 NH3(g) → Co(s) + 10 HCN(g) + 19 H2(g) + 1.3 N2(g)", "route": "One closed route along that cycle's net flows, for one unit of Co. Others run beside it, so its net reaction needn't be the balance.", "net": {"reaction": "CoCp2(g) + 10 NH3(g) → Co(s) + 10 HCN(g) + 15 H2(g)", "electronic energy, and free energy at 200, 300 and 400 °C with each gas at 1 bar, in eV": {"rev-vdW-DF2": [19.74, 7.33, 5.46, 3.56], "r²SCAN+rVV10": [22.06, 9.65, 7.79, 5.88], "optB88-vdW": [18.62, 6.22, 4.35, 2.44], "RPBE": [18.45, 6.04, 4.18, 2.27]}, "agreement": "The functionals agree on the sign at 300 °C, where they differ by up to 3.61 eV, or 66% of its mean size.", "by_other_methods": {"about": "Enthalpy at 298 K, partly from measurement. The gases and the solid's free atoms are in each method, in Gaussians, with rev-vdW-DF2's vibrations. The atoms condense by their elements' measured enthalpies of sublimation (CRC Handbook, 2000), and a compound forms from its elements in rev-vdW-DF2. It has no spin–orbit coupling, whose lowering of a heavy atom would put deposition further downhill. No rate or simulation uses it. Against the tabulated enthalpies of 12 reductions of gaseous halides and oxides by H₂, the mean absolute error was 0.46 eV (20% of the mean size) in ωB97M-V, 0.55 (23%) in ωB97M(2) and 0.35 (15%) in CCSD(T). So ωB97M-V missed our pass mark (0.5 eV and 15%). On the 26 reactions by which the slabs' methods were checked, the mean absolute error was 0.72 eV (21% of the mean size) in ωB97M-V, 0.85 (25%) in ωB97M(2) and 0.32 (9.4%) in CCSD(T). On the 3 that burn ligands, the mean absolute error was 1.68 eV (2.7% of the mean size) in ωB97M-V, 1.68 (2.7%) in ωB97M(2) and 0.32 (2.1%) in CCSD(T) (on the 1 that gave a value). No scored case had Rh or Ir. The double hybrid ωB97M(2) can break down on Ni and Co complexes: it gives 4.0 eV for Ni(CO)4 → Ni + 4 CO, over twice CCSD(T)'s 1.9. No scored case had Co.", "enthalpy_at_25_°C_eV": {"ωB97M-V": 16.23, "ωB97M(2)": 17.02}}}, "doses": [{"dose": "CoCp2", "sum": "CoCp2(g) → Co(s) + 2 CCHCC* + 4 H2(g) + 2 C*", "steps": [{"step": "CoCp2(g) → CoCp2*", "rev-vdW-DF2": [-1.39, 0.0, 3.8, 3.7, 3.7], "r²SCAN+rVV10": [-1.31, 0.0, 3.8, 3.7, 3.7], "optB88-vdW": [-1.42, 0.0, 3.8, 3.7, 3.7], "RPBE": [-0.11, 0.0, -0.6, -0.5, -0.4]}, {"step": "CoCp2* → Co(cyclo[CCHCHCHCH])(Cp)* + H*", "rev-vdW-DF2": [-1.62, 0.27, 11.1, 11.3, 11.5], "r²SCAN+rVV10": [-1.8, 0.34, 10.3, 10.6, 10.9], "optB88-vdW": [-1.44, 0.4, 9.7, 10.2, 10.5], "RPBE": [-0.49, 0.69, 6.6, 7.6, 8.3], "bonds_at_the_saddle": "C–H 1.52 Å", "log10_prefactor": 13.7}, {"step": "Co(cyclo[CCHCHCHCH])(Cp)* → Co(Cp)* + cyclo[CCHCHCHCH]*", "rev-vdW-DF2": [0.67, 0.8, 4.9, 6.3, 7.4], "r²SCAN+rVV10": [0.78, 0.78, 5.6, 7.0, 7.9], "optB88-vdW": [0.64, 0.76, 5.3, 6.7, 7.6], "RPBE": [0.47, 0.68, 6.1, 7.4, 8.3], "bonds_at_the_saddle": "Co–C 2.89 Å", "log10_prefactor": 13.3}, {"step": "Co(Cp)* → Co* + (Cp)*", "rev-vdW-DF2": [0.11, 0.52, 7.3, 8.1, 8.6], "r²SCAN+rVV10": [0.1, 0.55, 7.0, 7.9, 8.5], "optB88-vdW": [0.24, 0.66, 5.8, 6.9, 7.6], "RPBE": [0.72, 1.23, -0.3, 1.8, 3.3], "bonds_at_the_saddle": "Co–C 2.63 Å", "log10_prefactor": 12.6}, {"step": "(Cp)* → CHCHCHCHCH*", "rev-vdW-DF2": [0.26, 0.79, 4.8, 6.2, 7.1], "r²SCAN+rVV10": [0.16, 0.94, 3.3, 4.9, 6.0], "optB88-vdW": [0.36, 0.86, 4.1, 5.6, 6.6], "RPBE": [0.47, 0.93, 3.3, 4.9, 6.1], "bonds_at_the_saddle": "C–C 2.02 Å", "log10_prefactor": 13.1}, {"step": "cyclo[CCHCHCHCH]* → CHCHCHCHC*", "rev-vdW-DF2": [-0.53, 0.38, 8.8, 9.4, 9.9], "r²SCAN+rVV10": [-0.41, 0.42, 8.3, 9.0, 9.5], "optB88-vdW": [-0.5, 0.46, 7.9, 8.7, 9.3], "RPBE": [-0.4, 0.49, 7.5, 8.4, 9.0], "bonds_at_the_saddle": "C–C 1.86 Å", "log10_prefactor": 12.7}, {"step": "CHCHCHCHCH* → CHCHCHCHC* + H*", "rev-vdW-DF2": [-0.18, 0.32, 10.5, 11.0, 11.4], "r²SCAN+rVV10": [0.11, 0.69, 6.6, 7.8, 8.6], "optB88-vdW": [-0.21, 0.32, 10.5, 11.0, 11.4], "RPBE": [-0.18, 0.37, 10.0, 10.6, 11.0], "bonds_at_the_saddle": "C–H 1.63 Å", "log10_prefactor": 13.9}, {"step": "CHCHCHCHC* → CCHCHCHC* + H*", "times": "2", "rev-vdW-DF2": [-0.33, 0.26, 11.5, 11.9, 12.1], "r²SCAN+rVV10": [-0.3, 0.42, 9.8, 10.4, 10.9], "optB88-vdW": [-0.4, 0.25, 11.6, 11.9, 12.2], "RPBE": [-0.6, 0.25, 11.6, 11.9, 12.1], "bonds_at_the_saddle": "C–H 1.60 Å", "log10_prefactor": 14.1}, {"step": "CCHCHCHC* → CCHCCHC* + H*", "times": "2", "rev-vdW-DF2": [0.49, 0.98, 3.8, 5.4, 6.5], "r²SCAN+rVV10": [0.73, 1.3, 0.4, 2.6, 4.1], "optB88-vdW": [0.69, 1.2, 1.5, 3.5, 4.8], "RPBE": [1.01, 1.53, -2.0, 0.6, 2.4], "bonds_at_the_saddle": "C–H 1.63 Å", "log10_prefactor": 14.0}, {"step": "CCHCCHC* → CCHC* + CHC*", "times": "2", "rev-vdW-DF2": [0.32, 1.21, 1.0, 3.2, 4.7], "r²SCAN+rVV10": [0.24, 1.17, 1.5, 3.6, 5.1], "optB88-vdW": [0.35, 1.25, 0.6, 2.9, 4.5], "RPBE": [0.33, 1.27, 0.4, 2.7, 4.3], "bonds_at_the_saddle": "C–C 2.08 Å", "log10_prefactor": 13.8}, {"step": "CCHC* → CHC* + C*", "times": "2", "rev-vdW-DF2": [0.11, 1.08, 2.3, 4.3, 5.6], "r²SCAN+rVV10": [0.18, 1.13, 1.8, 3.8, 5.3], "optB88-vdW": [0.13, 1.1, 2.1, 4.1, 5.5], "RPBE": [0.26, 1.2, 1.0, 3.2, 4.7], "bonds_at_the_saddle": "C–C 2.02 Å", "log10_prefactor": 13.7}, {"step": "CHC* → C2* + H*", "times": "2", "rev-vdW-DF2": [0.48, 1.22, 1.7, 3.8, 5.3], "r²SCAN+rVV10": [0.34, 1.28, 1.1, 3.3, 4.9], "optB88-vdW": [0.49, 1.25, 1.4, 3.5, 5.1], "RPBE": [0.53, 1.31, 0.8, 3.1, 4.7], "bonds_at_the_saddle": "C–H 1.69 Å", "log10_prefactor": 14.6}, {"step": "CHC* + C2* → CCHCC*", "times": "2", "rev-vdW-DF2": [-0.23, 0.95, 2.9, 4.7, 5.9], "r²SCAN+rVV10": [-0.07, 1.1, 1.3, 3.3, 4.8], "optB88-vdW": [-0.24, 0.97, 2.7, 4.5, 5.8], "RPBE": [-0.28, 0.98, 2.6, 4.4, 5.7], "bonds_at_the_saddle": "C–C 1.99 Å", "log10_prefactor": 13.0}, {"step": "2 H* → H2*, with no saddle by assumption", "times": "4", "note": "Many starts of H2* fell apart as they relaxed on the learned potential PET-MAD, so the simulation lets it split and rejoin with no saddle, beside any path that has one. DFT didn't test that.", "reaction_energy_eV": {"rev-vdW-DF2": 0.81, "r²SCAN+rVV10": 0.94, "optB88-vdW": 0.78, "RPBE": 0.78}}, {"step": "H2* → H2(g)", "times": "4", "rev-vdW-DF2": [0.29, 0.29, 11.6, 12.0, 12.3], "r²SCAN+rVV10": [0.34, 0.34, 11.0, 11.6, 11.9], "optB88-vdW": [0.22, 0.22, 12.4, 12.7, 12.9], "RPBE": [0.02, 0.02, 13.0, 13.1, 13.1], "log10_prefactor": 14.6}, {"step": "Co* → Co(s)", "reaction_energy_eV": {"rev-vdW-DF2": -1.03, "r²SCAN+rVV10": -0.95, "optB88-vdW": -0.98, "RPBE": -0.94}}]}, {"dose": "NH3", "sum": "2 CCHCC* + 10 NH3(g) + 2 C* → 10 HCN(g) + 11 H2(g)", "steps": [{"step": "CCHCC* → CHC* + C2*", "times": "2", "rev-vdW-DF2": [0.23, 1.18, 1.1, 3.3, 4.8], "r²SCAN+rVV10": [0.07, 1.17, 1.2, 3.4, 4.9], "optB88-vdW": [0.24, 1.2, 0.9, 3.1, 4.6], "RPBE": [0.28, 1.25, 0.4, 2.7, 4.3], "bonds_at_the_saddle": "C–C 1.99 Å", "log10_prefactor": 13.7}, {"step": "NH3(g) → NH3*", "times": "10", "rev-vdW-DF2": [-0.91, 0.0, 5.3, 5.2, 5.2], "r²SCAN+rVV10": [-0.98, 0.0, 5.3, 5.2, 5.2], "optB88-vdW": [-0.9, 0.0, 5.3, 5.2, 5.2], "RPBE": [-0.41, 0.0, 5.3, 5.2, 5.2]}, {"step": "CHC* → CH* + C*", "times": "2", "rev-vdW-DF2": [0.49, 1.36, -1.0, 1.4, 3.2], "r²SCAN+rVV10": [1.23, 1.84, -6.2, -2.9, -0.5], "optB88-vdW": [0.47, 1.36, -1.1, 1.3, 3.1], "RPBE": [0.66, 1.48, -2.4, 0.3, 2.2], "bonds_at_the_saddle": "C–C 1.91 Å", "log10_prefactor": 13.3}, {"step": "C2* → 2 C*", "times": "2", "rev-vdW-DF2": [0.29, 1.45, -2.0, 0.7, 2.5], "r²SCAN+rVV10": [1.29, 2.15, -9.4, -5.5, -2.7], "optB88-vdW": [0.31, 1.49, -2.4, 0.3, 2.2], "RPBE": [0.58, 1.64, -4.0, -1.0, 1.1], "bonds_at_the_saddle": "C–C 1.90 Å", "log10_prefactor": 13.4}, {"step": "NH3* → NH2* + H*", "times": "10", "rev-vdW-DF2": [-0.07, 1.14, 2.2, 4.0, 5.3], "r²SCAN+rVV10": [-0.19, 1.14, 2.2, 4.0, 5.3], "optB88-vdW": [-0.04, 1.2, 1.5, 3.5, 4.8], "RPBE": [0.12, 1.34, 0.1, 2.3, 3.8], "bonds_at_the_saddle": "N–H 1.46 Å", "log10_prefactor": 14.0}, {"step": "NH2* → NH* + H*", "times": "10", "rev-vdW-DF2": [-0.47, 0.68, 7.5, 8.5, 9.1], "r²SCAN+rVV10": [-0.31, 0.76, 6.7, 7.8, 8.5], "optB88-vdW": [-0.42, 0.76, 6.6, 7.7, 8.5], "RPBE": [-0.29, 0.81, 6.1, 7.3, 8.1], "bonds_at_the_saddle": "N–H 1.35 Å", "log10_prefactor": 14.4}, {"step": "CH* → C* + H*", "times": "2", "rev-vdW-DF2": [0.28, 1.03, 3.3, 5.1, 6.3], "r²SCAN+rVV10": [0.4, 1.22, 1.3, 3.4, 4.9], "optB88-vdW": [0.33, 1.09, 2.7, 4.5, 5.9], "RPBE": [0.44, 1.2, 1.6, 3.6, 5.1], "bonds_at_the_saddle": "C–H 1.66 Å", "log10_prefactor": 14.2}, {"step": "NH* → H* + N*", "times": "10", "rev-vdW-DF2": [0.06, 1.19, 2.1, 4.1, 5.5], "r²SCAN+rVV10": [0.38, 1.5, -1.3, 1.3, 3.1], "optB88-vdW": [0.1, 1.23, 1.6, 3.6, 5.1], "RPBE": [0.2, 1.3, 0.8, 3.0, 4.6], "bonds_at_the_saddle": "N–H 1.49 Å", "log10_prefactor": 14.5}, {"step": "C* + N* → CN*", "times": "10", "rev-vdW-DF2": [-0.22, 1.63, -3.7, -0.7, 1.4], "r²SCAN+rVV10": [-1.23, 1.17, 1.2, 3.4, 4.9], "optB88-vdW": [-0.25, 1.64, -3.8, -0.8, 1.4], "RPBE": [-0.56, 1.47, -2.0, 0.7, 2.6], "bonds_at_the_saddle": "C–N 1.82 Å", "log10_prefactor": 13.6}, {"step": "CN* + H* → HCN*", "times": "10", "rev-vdW-DF2": [-0.03, 0.89, 4.2, 5.9, 7.0], "r²SCAN+rVV10": [0.04, 1.07, 2.4, 4.3, 5.7], "optB88-vdW": [-0.03, 0.91, 4.0, 5.7, 6.9], "RPBE": [-0.04, 0.91, 4.0, 5.7, 6.9], "bonds_at_the_saddle": "C–H 1.60 Å", "log10_prefactor": 13.7}, {"step": "HCN* → HCN(g)", "times": "10", "rev-vdW-DF2": [1.91, 1.91, -3.1, 0.4, 2.8], "r²SCAN+rVV10": [2.08, 2.08, -4.9, -1.1, 1.5], "optB88-vdW": [1.76, 1.76, -1.4, 1.7, 3.9], "RPBE": [1.01, 1.01, 6.5, 8.3, 9.5], "log10_prefactor": 17.2}, {"step": "2 H* → H2*, with no saddle by assumption", "times": "11", "values": "as above"}, {"step": "H2* → H2(g)", "times": "11", "values": "as above"}]}]}, "competing_reactions": {"fastest_steps_of_each_reactant_and_ligand": {"CoCp2*": [{"step": "CoCp2* → Co(cyclo[CCHCHCHCH])(Cp)* + H*", "values": "as above"}, {"step": "CoCp2* → CoCp2(g)", "rev-vdW-DF2": [1.39, 1.39, 3.7, 6.0, 7.7], "r²SCAN+rVV10": [1.31, 1.31, 4.5, 6.7, 8.3], "optB88-vdW": [1.42, 1.42, 3.4, 5.8, 7.4], "RPBE": [0.11, 0.11, 13.0, 13.1, 13.1], "log10_prefactor": 18.3}, {"step": "CoCp2* → Co(Cp)* + (Cp)*", "rev-vdW-DF2": [-1.57, 1.0, 3.2, 4.7, 5.8], "r²SCAN+rVV10": [-1.7, 0.91, 4.0, 5.4, 6.5], "optB88-vdW": [-1.46, 1.12, 1.8, 3.6, 4.9], "RPBE": [-0.71, 1.58, -3.0, -0.4, 1.5], "bonds_at_the_saddle": "Co–C 2.00 Å", "log10_prefactor": 13.5}], "NH3*": [{"step": "NH3* → NH3(g)", "rev-vdW-DF2": [0.91, 0.91, 6.7, 8.2, 9.2], "r²SCAN+rVV10": [0.98, 0.98, 6.0, 7.6, 8.7], "optB88-vdW": [0.9, 0.9, 6.8, 8.2, 9.2], "RPBE": [0.41, 0.41, 12.1, 12.6, 12.9], "log10_prefactor": 16.2}, {"step": "NH3* + N* → NH2* + NH*", "rev-vdW-DF2": [-0.14, 1.05, 2.8, 4.5, 5.6], "r²SCAN+rVV10": [-0.57, 0.86, 4.8, 6.1, 7.0], "optB88-vdW": [-0.14, 1.05, 2.8, 4.5, 5.6], "RPBE": [-0.08, 1.07, 2.6, 4.3, 5.5], "bonds_at_the_saddle": "N–H 1.17 Å, N–H 1.54 Å", "log10_prefactor": 13.7}, {"step": "NH3* → NH2* + H*", "values": "as above"}], "(Cp)*": [{"step": "(Cp)* → CHCHCHCHCH*", "values": "as above"}, {"step": "(Cp)* → cyclo[CCHCHCHCH]* + H*", "rev-vdW-DF2": [0.62, 1.12, 3.0, 4.9, 6.2], "r²SCAN+rVV10": [0.69, 1.36, 0.4, 2.7, 4.4], "optB88-vdW": [0.66, 1.16, 2.5, 4.5, 5.8], "RPBE": [0.69, 1.21, 2.0, 4.0, 5.5], "bonds_at_the_saddle": "C–H 1.81 Å", "log10_prefactor": 14.7}]}, "the_precursor_alone": {"about": "One dose and purge of the precursor on the clean face at 400 °C, in rev-vdW-DF2's simulation.", "gases_given_off_less_taken_up_per_nm2": {"H2(g)": 6.7, "CoCp2(g)": -1.6, "C2H2(g)": 0.017}, "left_on_each_nm2": {"C*": 4.5, "CCHCC*": 3.0}, "one_of_its_routes": "CoCp2(g) → Co(s) + 2 CCHCC* + 4 H2(g) + 2 C*", "steps": [{"step": "CoCp2(g) → CoCp2*", "values": "as above"}, {"step": "CoCp2* → Co(cyclo[CCHCHCHCH])(Cp)* + H*", "values": "as above"}, {"step": "Co(cyclo[CCHCHCHCH])(Cp)* → Co(Cp)* + cyclo[CCHCHCHCH]*", "values": "as above"}, {"step": "Co(Cp)* → Co* + (Cp)*", "values": "as above"}, {"step": "(Cp)* → CHCHCHCHCH*", "values": "as above"}, {"step": "cyclo[CCHCHCHCH]* → CHCHCHCHC*", "values": "as above"}, {"step": "CHCHCHCHCH* → CHCHCHCHC* + H*", "values": "as above"}, {"step": "CHCHCHCHC* → CCHCHCHC* + H*", "times": "2", "values": "as above"}, {"step": "CCHCHCHC* → CCHCCHC* + H*", "times": "2", "values": "as above"}, {"step": "CCHCCHC* → CCHC* + CHC*", "times": "2", "values": "as above"}, {"step": "CCHC* → CHC* + C*", "times": "2", "values": "as above"}, {"step": "CHC* → C2* + H*", "times": "2", "values": "as above"}, {"step": "CHC* + C2* → CCHCC*", "times": "2", "values": "as above"}, {"step": "2 H* → H2*, with no saddle by assumption", "times": "4", "values": "as above"}, {"step": "H2* → H2(g)", "times": "4", "values": "as above"}, {"step": "Co* → Co(s)", "values": "as above"}]}, "by_thermodynamics": {"about": "Each reactant's most favourable overall reaction by itself or with the film, whatever its rate, among the calculated solids and this network's gases, by rev-vdW-DF2's free energy at 300 °C.", "CoCp2": {"reaction": "CoCp2(g) → Co(s) + 15/2 C(s) + 5/2 CH4(g)", "electronic energy, and free energy at 200, 300 and 400 °C with each gas at 1 bar, in eV": {"rev-vdW-DF2": [-4.98, -5.65, -5.78, -5.89], "r²SCAN+rVV10": [-5.1, -5.76, -5.89, -6.0], "optB88-vdW": [-5.12, -5.78, -5.91, -6.03], "RPBE": [-3.95, -4.61, -4.74, -4.86]}, "agreement": "The functionals agree on the sign at 300 °C, where they differ by up to 1.17 eV, or 21% of its mean size."}, "NH3": {"reaction": "NH3(g) → 3/2 H2(g) + 1/2 N2(g)", "electronic energy, and free energy at 200, 300 and 400 °C with each gas at 1 bar, in eV": {"rev-vdW-DF2": [0.84, -0.01, -0.12, -0.24], "r²SCAN+rVV10": [0.99, 0.14, 0.03, -0.09], "optB88-vdW": [0.77, -0.08, -0.19, -0.31], "RPBE": [0.8, -0.05, -0.16, -0.28]}, "agreement": "The functionals disagree on the sign at 300 °C, where they differ by up to 0.22 eV, or 176% of its mean size."}}, "decomposition_in_the_gas": {"method": "Single points in Gaussian bases in our DFT code, on PBE0-D3(BJ) structures, for the single steps that a search with the learned potential OrbMol-v2 found likeliest. Saddles have transition-state theory's rates, and bonds that break without one a ceiling, from rejoining at every collision. The rates are for 10 Pa of the vapour in 100 Pa of N2, and are forward ones alone, so less is lost where the products rejoin. Surfaces, chains and routes of several steps aren't counted, and can be far faster. Against 5 measured rates of silanes' and aluminium alkyls' eliminations at high pressure, the rates were off by a mean factor of 18.1 in ωB97M-V, 19.8 in PBE0-D3(BJ) and 86.0 in r²SCAN-D4. As free-energy barriers, in ωB97M-V, 8 differences between them of over 0.2 eV (0.68 on average) were 29% off, and 100% had the right sign. So ωB97M-V missed our pass mark (tenfold, with differences under 50% off and 85% right in sign). No transition metal's rate was checked, nor the slowing at low pressure. These rates aren't in the simulation.", "CoCp2": {"fastest_at_400_°C": "CoCp2 → CoCp + Cp", "doubts": ["Some of these results are doubtful; see the notes after them."], "log10 of a ceiling on the calculated channels' forward rate per second at 200, 300 and 400 °C": {"ωB97M-V": [-18.3, -11.6, -6.9], "PBE0-D3(BJ)": [-18.1, -11.4, -6.7], "r²SCAN-D4": [-22.8, -15.3, -10.0], "ωB97M(2)": [-30.3, -21.5, -15.3], "CCSD(T)": [-26.1, -18.1, -12.4]}, "notes_on_the_results": {"doubts": ["ωB97M-V's energy of CoCp2 → CoCp + Cp is 71 kJ/mol below CCSD(T)'s 435 (both electronic), so the main value is unsure.", "The energy of CoCp2 → CoCp + Cp by ωB97M(2) lies 68 kJ/mol outside the other functionals' 361 to 404 (all electronic). Either side may be wrong."]}}, "NH3": {"fastest_at_400_°C": "NH3 → NH2 + H", "log10 of a ceiling on the calculated channels' forward rate per second at 200, 300 and 400 °C": {"ωB97M-V": [-38.2, -29.6, -23.6], "PBE0-D3(BJ)": [-36.8, -28.6, -22.7], "r²SCAN-D4": [-36.3, -28.1, -22.3], "ωB97M(2)": [-38.4, -29.8, -23.8], "CCSD(T)": [-37.9, -29.4, -23.5]}}}}, "simulated_growth": {"about": "Simulated every 25 °C. Growth is the metal's atoms a nm² in the last cycle, and counts from 0.15. It's unlimited, as in chemical vapour deposition, if it's over 30 or if a dose of the precursor by itself still deposits over a quarter as much after 200 to 1,900 s of it, on the shared steps, which lack any traps or routes that this cycle's add. That deposit may then still be changing, by tenfold or more. What one reactant deposits otherwise is named at about that share, and etching is a net loss of the metal. Such rates assume an endless supply of gas. Self-limited growth needn't be saturated, since the cycle may clear the residues that stop a reactant by itself. A window is where growth is self-limited, the metal's share of the deposit is within 9 at.% of the film's, the precursor doesn't go on depositing with its residues, and no foreign solid is named. One is named only if it's favoured at the end of every dose (in unlimited growth, of the precursor's), among the elements and the incomplete set of compounds, nearly all binary, that were calculated. The face also has to hold over one atom a nm² of each of its foreign elements, even if only in whole ligands, so a solid may be favoured within a window too. Of several, the one that gains most for each of its atoms is named, though another may be more stable. Where the cycles swing, and no solid passes that test in all of them, one that passes it in over half of them is named. All four functionals put every checked deposition from a halide, a carbonyl or RuO4 too far uphill, by about half of its enthalpy's mean size, so a lack of growth, or etching, may be false even where they agree.", "doubt": "The precursor's carbon has no sink in the model's main runs, so any that stays shuts the face, and limits the growth by assumption. A lack of deposition by the precursor alone, or a window's upper end, is therefore no sign that it's stable. In the other limit, if its carbon can also become graphite with no barrier, which may be too easy, the precursor alone first goes on depositing at 200 °C in rev-vdW-DF2. Only bare C atoms and chains become graphite, so any other fragments can jam the face, and delay that by over 100 K. Near or below the simulated amounts of C*, DFT's layers rebuild the face or react, so their saturation is unsure, and a real face may go on reacting.", "rev-vdW-DF2": {"outcomes": {"50 to 275 °C": "no growth of Co, with solid C favoured", "300 to 425 °C": "self-limited growth, with solid C favoured", "450 to 650 °C": "self-limited growth"}, "°C": [100, 150, 200, 250, 300, 350, 400], "Co in a cycle": [0, 0, 0, 0, 0.18, 1.3, 1.6], "Co from the precursor alone, with no sink for its carbon": [0.0098, 0, 0, 0, 0, 0, 0], "Co from the precursor alone, if its residues can form solids, and its carbon graphite, with no barrier": [0.0098, 0, 0.82, 2.5, 12, 330, 4500], "C left in broken ligands by its first dose": [10, 15, 16, 16, 16, 16, 16], "at_275_°C_where_the_cycles_give_no_growth": {"left_on_each_nm2": {"N*": 6.8, "C*": 4.6, "CCHCC*": 2.8, "CN*": 0.1}, "most_limiting_step": "C* + N* → CN*, in the dose and purge of NH3. Its barrier on the bare face is 1.63 eV. Made ten times faster both ways, it raises the growth a few cycles later from 0.042 to 0.23, the most of 24 tried that pile up no residue. Over the last 20 of 200 more cycles the mean growth is 0.23 with that haste, and 0.042 without."}}, "r²SCAN+rVV10": {"outcomes": {"50 to 350 °C": "no growth of Co, with solid C favoured", "375 to 400 °C": "self-limited growth, with solid C favoured", "425 to 650 °C": "self-limited growth"}, "°C": [100, 150, 200, 250, 300, 350, 400], "Co in a cycle": [0, 0, 0, 0, 0, 0.0067, 1.5], "Co from the precursor alone, with no sink for its carbon": [0, 0.0078, 0, 0, 0, 0, 0], "Co from the precursor alone, if its residues can form solids, and its carbon graphite, with no barrier": [0, 0.0078, 0, 0.51, 3.3, 38, 400], "C left in broken ligands by its first dose": [9.5, 11, 16, 16, 16, 17, 17], "at_350_°C_where_the_cycles_give_no_growth": {"left_on_each_nm2": {"CCHCC*": 4.3, "N*": 0.92}, "most_limiting_step": "C* + N* → CN*, in the dose and purge of NH3. Its barrier on the bare face is 1.17 eV. Made ten times faster both ways, it raises the growth a few cycles later from 0.0067 to 0.86, the most of 31 tried that pile up no residue. Over the last 20 of 200 more cycles the mean growth is 0.86 with that haste, and 0.0067 without."}}, "optB88-vdW": {"outcomes": {"50 to 275 °C": "no growth of Co, with solid C favoured", "300 to 350 °C": "self-limited growth, with solid C favoured", "375 to 650 °C": "self-limited growth"}, "°C": [100, 150, 200, 250, 300, 350, 400], "Co in a cycle": [0, 0, 0, 0, 0.27, 1.4, 1.6], "Co from the precursor alone, with no sink for its carbon": [0, 0, 0, 0, 0, 0, 0], "Co from the precursor alone, if its residues can form solids, and its carbon graphite, with no barrier": [0, 0, 0, 1.4, 4.7, 63, 670], "C left in broken ligands by its first dose": [11, 16, 16, 16, 16, 16, 16], "at_275_°C_where_the_cycles_give_no_growth": {"left_on_each_nm2": {"N*": 7.0, "CCHCC*": 3.3, "C*": 2.9}, "most_limiting_step": "C* + N* → CN*, in the dose and purge of NH3. Its barrier on the bare face is 1.64 eV. Made ten times faster both ways, it raises the growth a few cycles later from 0.027 to 0.26, the most of 22 tried that pile up no residue. Over the last 20 of 200 more cycles the mean growth is 0.26 with that haste, and 0.027 without."}}, "RPBE": {"outcomes": {"50 to 650 °C": "no growth of Co"}, "°C": [100, 150, 200, 250, 300, 350, 400], "Co in a cycle": [0, 0, 0, 0, 0, 0, 0], "Co from the precursor alone, with no sink for its carbon": [0, 0, 0, 0, 0, 0, 0], "Co from the precursor alone, if its residues can form solids, and its carbon graphite, with no barrier": [0, 0, 0, 0, 0, 0, 0], "C left in broken ligands by its first dose": [0, 0, 0, 0, 0, 0, 0], "at_400_°C_where_the_cycles_give_no_growth": {"left_on_each_nm2": {"N*": 0.42}, "most_limiting_step": "CoCp2* → Co(cyclo[CCHCHCHCH])(Cp)* + H*, in the dose and purge of CoCp2. Its barrier on the bare face is 0.69 eV. Made ten times faster both ways, it raises the growth a few cycles later from 0.00017 to 0.0017, the most of 27 tried that pile up no residue. Over the last 20 of 200 more cycles the mean growth is 0.0017 with that haste, and 0.00017 without."}}, "rev-vdW-DF2, if every adsorbate crowds every other": {"50 to 575 °C": "no growth of Co, with solid C favoured", "600 to 625 °C": "self-limited growth, with solid C favoured", "650 °C": "self-limited growth"}}, "one_simulated_cycle": {"about": "Cycle 18 of rev-vdW-DF2's simulation at 350 °C, on each nm². Only the largest amounts are given.", "doses": [{"dose": "CoCp2", "gases_given_off_less_taken_up": {"H2(g)": 3.5, "HCN(g)": 3.2, "CoCp2(g)": -1.3, "N2(g)": 0.0066}, "left_after_its_purge": {"C*": 5.8, "N*": 4.7, "CCHCC*": 2.6}}, {"dose": "NH3", "gases_given_off_less_taken_up": {"H2(g)": 21, "NH3(g)": -16, "HCN(g)": 9.6, "N2(g)": 1.6}, "left_after_its_purge": {"N*": 4.7, "CN*": 3.2, "C*": 3.2}}]}, "simulated_window_up_to_400_°C": {"rev-vdW-DF2": "none", "r²SCAN+rVV10": "none", "optB88-vdW": "375 to 400 °C", "RPBE": "none", "agreement": "The functionals disagree on whether there is one.", "rev-vdW-DF2, if every adsorbate crowds every other": "none", "what the precursor's own deposition leaves of each window if its carbon can also become graphite with no barrier": {"optB88-vdW": "none"}, "self-limited growth, without the window's other conditions": {"rev-vdW-DF2": "300 to 400 °C", "r²SCAN+rVV10": "375 to 400 °C", "optB88-vdW": "300 to 400 °C", "RPBE": "none"}}}